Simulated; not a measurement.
{"formula": "TiVMoMn", "space_group": "F-43m", "property": "optical response and colour of a metal", "method": {"name": "r²SCAN", "program": "dft", "known_error": "In our tests on 21 metals, its reflectance near 633 nm missed the measured one by 4 percentage points in the median, but by 19 to 28 in copper, TiN and AuAl₂, and in an earlier test by 38 in VN."}, "notes": ["The spectrum is that of independent particles, without local fields or spin–orbit coupling. The free electrons' damping isn't calculated, but taken as 0.1 eV. The transitions between bands are smeared by 0.1 eV, and their lifetimes, which would smooth peaks and dips, are left out.", "A reflectance is a flat surface's at normal incidence, and the colour is that of its mirror reflection in daylight. They and ε are means over polarisations. The film is free-standing and has that mean ε, and the sunlight is AM1.5G. The sphere is far smaller than the wavelength, and a value for a range is a mean over photon energy. The dip is the lowest clear local minimum from 390 to 750 nm, and its place is only rough.", "These are the figures of the magnetic order that is given, and can change much with that order. The plasma energy and colour can be far off if the moments are false.", "The lowest plasmon is taken as the first energy at which ε₁ rises through zero with an ε₂ under 2, or under 5 if that zero is sharp. The strongest peak of energy loss can lie far higher. Over 8 eV ε₁ often grazes zero, so the plasmon can be many eV wide, and another zero could have counted. Its energy hasn't been tested against measurement.", "The remaining notes are on the crystal's structure and ground state.", "r²SCAN can give a metal moments that are too large, or that the real one lacks, and can choose the wrong order."], "structure": {"cell": {"a": 6.134}, "sites": [["Ti", "4a", 0, 0, 0], ["V", "4b", 0.5, 0.5, 0.5], ["Mo", "4c", 0.25, 0.25, 0.25], ["Mn", "4d", 0.75, 0.75, 0.75]], "relaxed_in": "r²SCAN", "starting_structure": "a calculated one from the Alexandria database"}, "values": {"unscreened_plasma_energy_of_free_electrons_eV": 5.32, "lowest_plasmon_eV": 10.25, "interband_onset_eV": null, "reflectance_percent": {"450 nm": 56, "550 nm": 54, "633 nm": 55, "650 nm": 55}, "permittivity_at_633_nm": {"ε1": 4.0, "ε2": 25}, "dip_in_reflectance": {"wavelength_nm": 510, "reflectance_percent": 52}, "interband_ε2": {"0.5 eV": 60, "0.75 eV": 38, "1 eV": 38, "1.25 eV": 32, "1.5 eV": 25, "2 eV": 25, "3 eV": 25, "5 eV": 12}, "colour_CIELAB": {"L*": 78, "a*": 3, "b*": -1, "C*": 3}, "sunlight_absorbed_by_an_opaque_piece_percent": 40, "daylight_through_a_10_nm_film_percent": 18, "absorption_of_a_small_sphere_in_water_um2_per_um3": {"400 to 700 nm": 9.6, "700 to 1350 nm": 4.7}, "mean_interband_ε2_from_800_to_2500_nm": 36}, "ground_state": {"method": "r²SCAN", "program": "dft", "energy_above_hull_meV_per_atom": 70, "magnetic_order": "ferrimagnetic"}, "notes_on_the_results": {"notes": ["The mean ε₁ first rises through zero at 1.46 eV, but with an ε₂ of 26 that is too damped to count as a plasmon. The lowest zero that is sharp, or has little loss, is the plasmon at 10.25 eV.", "Up to 8 eV, the mean ε₂ of the transitions between bands has a local peak of 28 at 2.8 eV. It is already over 1 at 0.3 eV, the lowest energy that is looked at, so no onset is given. A clear window, in which it stays under 1 just above the plasmon, is looked for only where the plasmon lies under 5 eV.", "The absorption of a small sphere of it in water has no strong, clear peak between 0.5 and 5 eV, but rises to 35 μm² per μm³ by 5 eV. The sphere's plasmon needs ε₁ near −3.5 and a small ε₂."]}, "run_times": {"this_property": ["r²SCAN single point with independent-particle optics (4 atoms, 15×15×15 k-mesh, 67 bands, k·p interpolation between the k-points, spin-polarised): 95 s on 4 vCPUs (Intel Xeon)."]}}